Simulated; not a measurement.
{"step": "WCl6* → WCl5* + Cl*", "face": "tetragonal WSi₂(112)", "about": "Part of a network of reactions for the thermal atomic layer deposition of WSi2 on itself. The slab was cut from the crystal at rev-vdW-DF2's lattice (a = 3.226, c = 7.858 Å), and is 8.4 Å thick, with its lowest 57% of atoms held and Si outermost. In rev-vdW-DF2 it had the lowest surface energy of 19 endings of 9 low-index faces that aren't polar, each in its smallest cell, at chemical potentials midway between those of the film's equilibria with its two neighbouring solids. In rev-vdW-DF2's tests of this slab with Cl, CO and an adatom, a finer k-mesh than the energies' moved an energy of adsorption by up to 0.005 eV (0.3%), a wider cell (where the site was the same) by 0.04 eV (2.4%), and more held layers by 0.09 eV (5.5%), where the percentages are of those energies' mean size. Its outer atoms shift off their symmetric places, in patterns that lie within 0.02 eV a cell of one another. The film is taken to be this form of the crystal, though it may grow in another, or be amorphous.", "method": "Plane-wave PAW DFT in our DFT code. rev-vdW-DF2 made the structures and vibrations, from starts that learned potentials proposed, and r²SCAN+rVV10, optB88-vdW and RPBE are single points on those structures. optB88-vdW is close kin to rev-vdW-DF2, so their agreement shows little, and RPBE has no dispersion, so it binds large fragments too weakly. A star marks what is adsorbed. Each fragment is alone in its cell on a clean face, where a film that grows is crowded and rough. Energies are electronic, with no zero-point energy unless they say so. The slab is W24Si60, with its lowest 48 atoms held, in a cell of 1.24 nm² by 27.5 Å, with a dipole correction. Its k-mesh is 2×2 shifted for structures and 3×3 for energies, which are extrapolated from a Gaussian smearing of 0.2 eV. Each energy had a search for lower electronic states. rev-vdW-DF2's also tested for a magnet, and the other methods have spin only where it found one. Wavenumbers are with the slab held still, so by the reduced mass the stretch of a bond to one of its atoms is too low, by up to about half where that atom is much the lighter. Reactants and products are each at their lowest found, and apart, from runs that aren't among those timed here. For a metal complex that any cycle doses, a whole silane, H2, O2, O3 and N2O, that is only among the forms in which it lands from the gas. Free molecules and solids were relaxed in rev-vdW-DF2 too, in cells and meshes of their own, and each method has one cutoff for them and the slab. Atoms count as bonded within 1.22 times the sum of their covalent radii plus 0.1 Å, and hollows of different stacking aren't told apart.", "search": "The learned potential PET-MAD began 18 scans and 40 guesses with the bonds half made, and refined the lowest, which it also tried at 24 other places. Another learned potential climbed from 32 copies of the lowest tops. DFT tried 3 of the lowest paths, and a lower one may exist. Moves between sites and conformers are taken to be faster than the step. One calculator jumped between all these structures, which is the likely cause of any warning on its trajectory's energy.", "known_errors": ["Against 15 barriers of small molecules on Ru, Rh, Ir and NiAl, derived from measurements (three are those of functionals that match molecular beams, one of them RPBE), the mean absolute error was 0.41 eV (46% of the mean size) in rev-vdW-DF2, 0.50 (55%) in r²SCAN+rVV10, 0.35 (39%) in optB88-vdW and 0.16 (18%) in RPBE. On average rev-vdW-DF2 put the 7 from the gas 0.56 eV (77%) too low, the 5 splittings on the surface 0.29 eV (31%) too low and the 3 recombinations 0.28 eV (22%) too high. In rev-vdW-DF2, 29 differences between them of over 0.2 eV (0.87 on average) were 58% off, and 86% had the right sign. So rev-vdW-DF2 missed our pass mark (0.2 eV and 25%, with differences under 50% off and 85% right in sign). RPBE met it. Trends between faces are barely tested. No measured case had a halogen, a precursor or a large ligand, or was on Mo or a silicide.", "In all 26 whole reactions that were checked against tabulated enthalpies (of metal halides, carbonyls and RuO₄), all four methods put the way from the gaseous precursor to the film too far uphill, by a mean 1.6 to 1.9 eV a molecule (47% to 57% of the mean size). Their spread doesn't show this error, and how it's shared among the steps is unknown.", "A random 162 steps were searched again on PET-MAD alone, about three times as hard and from another seed. In rev-vdW-DF2 its top was over 0.1 eV lower (about 14% of a typical barrier) in 24, and that much higher in 11. Only 10 of the lower ones were converged saddles that lead to the products, and those were at most 0.5 eV lower.", "As a test of the program alone, VASP made r²SCAN+rVV10 single points on the same structures for 1099 steps of smaller fragments without spin. Its barriers differed from our DFT code's by a mean 0.004 eV (0.6% of their mean size), and by at most 0.03."], "outcome": "The top is a saddle that was converged on DFT's forces, with a negative curvature along its mode. DFT relaxations from its two sides gave the structures before and after it. Those could stop at 0.05 eV/Å, so either may be a shelf and no true minimum.", "top_above_the_reactants_eV": {"rev-vdW-DF2": 0.03, "r²SCAN+rVV10": 0.01, "optB88-vdW": 0.02, "RPBE": -0.04, "range": "0.07 eV, of values near zero (0.02 eV without RPBE)"}, "top_above_the_free_molecule_eV": {"rev-vdW-DF2": -2.24, "r²SCAN+rVV10": -2.82, "optB88-vdW": -2.4, "RPBE": -1.34, "range": "1.48 eV, 67% of their mean size (0.58 eV without RPBE)", "signs": "agree"}, "reaction_energy_eV": {"rev-vdW-DF2": -1.6, "r²SCAN+rVV10": -1.64, "optB88-vdW": -1.46, "RPBE": -1.09, "range": "0.55 eV, 38% of their mean size (0.18 eV without RPBE)", "signs": "agree"}, "rates": {"about": "By transition-state theory, at kT/h over the highest in free energy of the top and the two sides, with no tunnelling, diffusion or count of equivalent paths. Where two fragments meet, a constant is per site, and is to be multiplied by both coverages. The adsorbate's atoms vibrate harmonically on a rigid slab, with imaginary modes and those under 50 cm⁻¹ raised to that, which understates the entropy of what is loosely bound.", "°C": [200, 300, 400], "forward": {"rev-vdW-DF2_zero_point_change_to_the_top_eV": -0.01, "rev-vdW-DF2_prefactor_over_the_top_at_300_°C_per_s": "2.9e+12", "log10_rate_constant_per_s": {"rev-vdW-DF2": [12.2, 12.3, 12.3], "r²SCAN+rVV10": [12.4, 12.4, 12.4], "optB88-vdW": [12.3, 12.4, 12.4], "RPBE": [12.9, 12.8, 12.8], "range": [0.7, 0.5, 0.5], "range_without_RPBE": [0.2, 0.1, 0.1]}}, "backward": {"rev-vdW-DF2_zero_point_change_to_the_top_eV": 0.0, "rev-vdW-DF2_prefactor_over_the_top_at_300_°C_per_s": "1.3e+13", "log10_rate_constant_per_s": {"rev-vdW-DF2": [-4.3, -1.2, 0.9], "r²SCAN+rVV10": [-4.5, -1.4, 0.7], "optB88-vdW": [-2.6, 0.1, 2.1], "RPBE": [1.9, 3.8, 5.2], "range": [6.4, 5.2, 4.5], "range_without_RPBE": [1.9, 1.5, 1.4]}}, "from_the_gas": {"about": "Of an ideal gas that is trapped at every collision, and then either leaves or takes this step, on 15 sites a nm².", "collisions_per_site_and_s_at_10_Pa": [4100.0, 3700.0, 3400.0], "log10_chance_per_collision": {"rev-vdW-DF2": [0.0, 0.0, 0.0], "r²SCAN+rVV10": [0.0, 0.0, 0.0], "optB88-vdW": [0.0, 0.0, 0.0], "RPBE": [0.0, 0.0, 0.0], "range": [0.0, 0.0, 0.0], "range_without_RPBE": [0.0, 0.0, 0.0]}}}, "in_rev-vdW-DF2": {"apart": {"WCl6*": "Cl to 1 Si (×2)", "WCl5*": "W to 2 Si and 1 W; Cl to 1 Si (×4)", "Cl*": "Cl to 1 Si"}, "along_the_path": {"before": {"eV_against_the_top_on_the_structures_mesh": -0.02, "parting_W1–Cl7_Å": 2.75, "bonded": "Cl to 1 Si (×2)"}, "top": {"eV_against_the_top_on_the_structures_mesh": 0.0, "parting_W1–Cl7_Å": 3.24, "bonded": "Cl to 1 Si (×2)"}, "after": {"eV_against_the_top_on_the_structures_mesh": -0.01, "parting_W1–Cl7_Å": 3.63, "bonded": "Cl to 1 Si (×2)"}}, "at_the_top": {"bonds_to_the_slab_Å": {"Cl5–Si(s)": [2.21], "Cl7–Si(s)": [2.12]}, "own_bonds_Å": {"W1–Cl2": 2.28, "W1–Cl3": 2.27, "W1–Cl4": 2.25, "W1–Cl5": 2.62, "W1–Cl6": 2.28}, "bader_charge_e": -1.31, "bader_charges_e": {"W1": 1.92, "Cl2": -0.48, "Cl3": -0.45, "Cl4": -0.42, "Cl5": -0.67, "Cl6": -0.48, "Cl7": -0.72}, "work_function_eV": {"clean": 4.63, "with_it": 5.31}, "moment_of_the_cell_μB": 1.72, "largest_move_of_a_slab_atom_Å": 0.08, "wavenumbers_cm-1": "20i 12 35 41 45 53 78 82 115 116 121 135 148 153 193 259 305 347 365 368 393", "structure_Å": "W1 0.00 0.00 3.73; Cl2 1.67 -1.29 2.88; Cl3 1.20 1.18 5.26; Cl4 -1.11 -1.13 5.33; Cl5 -1.52 -1.51 2.23; Cl6 -1.32 1.67 2.93; Cl7 1.99 2.03 2.17; Si(s) -1.16 -1.34 0.05; Si(s) 1.97 1.92 0.05"}}, "notes": ["WCl6* is taken as it lands from the gas, with no full bond from its W to the slab. A form with one may be much lower, and may be the one in which it lands on another face.", "In RPBE the top lies below the reactants or the products, so the barrier is only the rise to the higher of those."], "run_times": ["a search for a fragment's poses with the learned potential PET-MAD (91 atoms): 1,088 s on 16 vCPUs (AMD EPYC).", "a search for a step's saddles with the learned potential PET-MAD (91 atoms): 723 s on 16 vCPUs (AMD EPYC).", "rev-vdW-DF2 search for a saddle and its ends in our DFT code, with the learned potential PET-MAD choosing the steps, 2 runs (91 atoms): 342 to 864 s each on 16 vCPUs (AMD EPYC).", "rev-vdW-DF2 relaxation of a slab in our DFT code (84 atoms): 26 s on 16 vCPUs (AMD EPYC).", "rev-vdW-DF2 single point on a slab in our DFT code, with a search for lower electronic states, 3 runs (84 to 91 atoms): 15 to 299 s each on 16 vCPUs (AMD EPYC).", "r²SCAN+rVV10 single point on a slab in our DFT code, with a search for lower electronic states, 2 runs (84 to 91 atoms): 90 to 581 s each on 16 vCPUs (AMD EPYC).", "optB88-vdW single point on a slab in our DFT code, with a search for lower electronic states, 2 runs (84 to 91 atoms): 30 to 231 s each on 16 vCPUs (AMD EPYC).", "RPBE single point on a slab in our DFT code, with a search for lower electronic states, 2 runs (84 to 91 atoms): 39 to 221 s each on 16 vCPUs (AMD EPYC, Intel Xeon).", "searches for saddles and their ends with a learned potential, and not DFT (91 atoms): 16 s on one shared H100.", "rev-vdW-DF2 force constants of an adsorbate by finite differences in our DFT code, 2 runs (91 atoms): 361 to 529 s each on 16 vCPUs (AMD EPYC)."]}